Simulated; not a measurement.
{"material": "amorphous La₃₉Hf₃₃Zr₂₈ oxide", "nominal_atomic_percent": {"Hf": 11.76, "La": 13.9, "O": 64.35, "Zr": 9.98}, "how_its_cells_were_made": "The learned potential PET-MAD-S 1.6 cooled 6 melts of about 100 atoms (starting temperature 4400 to 4500 K) at 98 to 99 K/ps, with its pressure corrected to DFT's, to 45% of their starting temperature, and then to 300 K in a few ps. VASP, in r²SCAN+rVV10 without spin, then relaxed each glass's atoms and volume at 0 K. Springs kept the hot anions from pairing. So fast a quench leaves more disorder than a real glass has, and the composition may really crystallise or unmix.", "cell": "Number 2 of 6. One cell's values scatter about the glass's.", "atoms_in_the_cell": {"Hf": 12, "La": 14, "O": 65, "Zr": 10}, "structure": {"method": "A learned potential's quench, last relaxed in r²SCAN+rVV10 by our DFT code.", "cubic_cell_side_angstrom": 11.144, "positions_angstrom": {"Hf": [[2.71, 10.55, 4.95], [10.36, 0.47, 9.52], [10.9, 4.84, 6.39], [2.12, 8.22, 10.41], [4.23, 2.67, 0.67], [0.38, 1.83, 0.96], [8.05, 9.57, 0.78], [4.94, 1.13, 6.06], [9.74, 3.74, 9.57], [0.43, 9.32, 1.77], [2.0, 6.88, 7.61], [0.29, 1.53, 6.45]], "La": [[2.37, 7.3, 4.13], [2.41, 2.99, 3.62], [5.59, 7.94, 10.11], [9.89, 7.45, 9.75], [3.8, 10.54, 1.33], [8.08, 2.19, 6.78], [0.5, 5.59, 1.25], [10.97, 9.28, 6.61], [5.77, 4.75, 4.5], [7.59, 5.58, 1.06], [7.13, 1.42, 10.68], [7.75, 6.7, 6.92], [2.82, 0.28, 8.9], [9.55, 10.93, 3.87]], "O": [[8.95, 8.73, 7.91], [2.66, 1.3, 6.37], [4.24, 8.99, 4.49], [3.55, 7.87, 8.47], [9.63, 10.05, 10.59], [10.49, 2.5, 8.09], [7.47, 4.12, 2.99], [2.06, 9.67, 3.09], [4.0, 3.49, 5.25], [2.16, 5.24, 2.93], [3.81, 9.42, 10.44], [5.45, 6.14, 0.43], [9.64, 1.99, 10.84], [5.97, 9.14, 1.57], [11.08, 3.17, 2.52], [8.57, 1.81, 3.58], [2.23, 2.54, 8.66], [5.44, 1.36, 1.65], [11.04, 0.18, 1.98], [6.75, 4.5, 6.72], [0.92, 0.92, 10.42], [6.12, 7.4, 5.46], [4.94, 2.42, 7.61], [2.13, 8.89, 6.09], [4.73, 6.67, 3.22], [9.93, 3.15, 5.53], [1.5, 4.87, 7.63], [0.84, 8.4, 8.64], [7.83, 3.27, 9.07], [9.68, 0.49, 6.15], [9.48, 5.32, 10.79], [9.82, 5.26, 8.02], [3.45, 6.58, 6.16], [4.14, 10.43, 6.68], [4.11, 0.65, 4.13], [3.91, 4.7, 8.51], [9.34, 8.65, 5.03], [2.74, 7.23, 0.94], [7.55, 7.16, 3.01], [6.69, 6.04, 8.94], [7.94, 7.72, 11.09], [9.67, 5.5, 2.41], [6.16, 8.59, 7.81], [0.77, 0.11, 4.97], [9.42, 5.6, 5.02], [0.53, 6.73, 6.1], [1.6, 6.26, 9.72], [1.21, 3.35, 5.74], [3.07, 4.35, 0.23], [6.62, 0.24, 6.86], [1.67, 9.88, 0.35], [6.86, 10.17, 10.11], [7.84, 0.31, 1.5], [4.09, 1.05, 10.62], [0.21, 7.83, 0.31], [0.45, 3.69, 10.73], [2.37, 1.89, 1.51], [0.29, 7.57, 3.0], [4.5, 3.85, 2.41], [6.91, 10.36, 3.91], [0.49, 0.07, 7.93], [6.33, 2.13, 4.94], [5.73, 3.38, 10.64], [9.45, 9.06, 2.2], [8.47, 0.67, 8.72]], "Zr": [[9.36, 3.75, 3.6], [4.53, 8.36, 6.56], [5.92, 4.25, 8.67], [2.09, 4.3, 9.66], [6.02, 8.43, 3.54], [7.48, 10.12, 8.15], [9.49, 7.26, 3.62], [3.94, 5.73, 1.61], [6.65, 1.06, 3.21], [3.03, 3.43, 6.99]]}}, "density": {"method": "The volume that VASP's r²SCAN+rVV10 gave after the learned potential's quench.", "known_error": "It was 4% from the measured density (root mean square) in 45 oxide glasses and dense films.", "g_per_cm3": 7.25}, "thermal_conductivity": {"method": "Calculated by the harmonic theory of Allen and Feldman, in r²SCAN+rVV10 without spin, by our plane-wave PAW DFT code. That relaxed the cell's atoms again at its volume, to 0.003 eV/Å, and found its force constants by perturbation theory, at 500 eV and Γ. They were interpolated to 4×4×4 wavevectors, with the long-ranged forces of the Born charges. A mode's diffusivity sums its couplings to the others by the heat flux, and we gave that sum's delta function a Gaussian's standard deviation of 0.99 meV, which is four spacings of the lower half of the modes. The modes have Bose–Einstein statistics, and the structure is frozen at every temperature. Anharmonicity, the long free paths of sound waves, any electrons' heat and a film's interfaces are left out.", "known_error": "It usually reads low, and it failed its check on films. For about 55 bulk oxide glasses at room temperature, it gave a median 0.8 of the measured value, and 0.65 to 1.1 for eight in ten. About a quarter of those were measured as diffusivities, which we multiplied by our own heat capacities. For 19 oxide and nitride films the median was 0.8 too, but that range was 0.5 to 1.6, and it predicted the changes between one laboratory's films no better than assuming none. In–Zn and In–Ga–Zn oxides read 0.45 to 0.75, and no oxide of Hf or Zr could be checked. Other temperatures are nearly unchecked, and the cold values can be much lower still, as Si₃N₄'s was at 100 K.", "cautions": ["Some of these results are doubtful; see the notes after them."], "at_300_k_w_per_m_k": 0.804, "along_x_y_and_z_at_300_k_w_per_m_k": [0.778, 0.824, 0.809], "by_temperature_w_per_m_k": {"100 K": 0.414, "150 K": 0.569, "200 K": 0.678, "250 K": 0.753, "300 K": 0.804, "400 K": 0.865, "500 K": 0.898, "600 K": 0.917}, "notes_on_the_results": {"cautions": ["In this cell, the Bragg reflections are near or over our limit for a glass, so there may be some crystalline order."]}}, "dielectric_response": {"method": "Perturbation theory in r²SCAN+rVV10 by our DFT code, on a shifted 2×2×2 mesh, with the ions' part from the harmonic modes at Γ. One soft mode can dominate that part in a cell.", "known_error": "These weren't themselves checked against measurements. In 356 oxide cells both constants were a median 2% above those of a method in VASP, whose static constant erred by about 25% against measured oxides. That one was 1.6 to 1.8 times too high for five of nine films with much La or Zr, and only 0.4 to 0.6 of the four highest measured constants, those of Nb₂O₅, SrTa₂O₆, LaLuO₃ and a bismuth borate.", "electronic_dielectric_constant": 4.48, "static_dielectric_constant": 25.8, "mean_born_charges_e": {"Hf": 4.93, "La": 4.22, "O": -2.61, "Zr": 5.1}}, "run_times": ["r²SCAN+rVV10 relaxation, perturbation theory with a field and Allen–Feldman sums in our DFT code (101 atoms): 743 s on 16 vCPUs (AMD EPYC)."]}